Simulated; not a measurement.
{"formula": "Cu2CdGeSe4", "space_group": "I-42m", "property": "point defect", "of": {"defect": "Li on Cd's site"}, "method": {"name": "HSE06 supercell at one k-point, with the atoms held where r²SCAN left them after a search in PBEsol, and corrected for its size", "program": "VASP 6.6.1, with our DFT code for the band gap and the permittivities, and pydefect 0.10.1 for the correction", "known_error": "Only two deep acceptors' levels were checked, which were 0.06 and 0.13 eV deeper than measured."}, "notes": ["Charges from +1 to −1 were calculated, in a supercell of 48 atoms whose images lie 10.7 Å apart. There, at one mean-value k-point, away from Γ, VASP relaxed eight defect structures with PBEsol, and then, with r²SCAN, the best at each charge that the defect held. A relaxation stops, often at its first step in the second functional, once it is predicted to gain under 4 meV more in the first or 8 meV in the second, and that gain is counted. One that runs out of steps may have up to 50 meV left. The size correction (after Kumagai and Oba) uses a static permittivity of 13.2 to 13.5 by axis, from our DFT code's perturbation theory with r²SCAN. That functional gives this crystal a direct gap of only 0.16 eV, so the permittivity is a rough one, from a coarse k-mesh that avoids the points of high symmetry.", "Only the nearest neighbours are listed, so longer bonds may be left out.", "A shallow level's depth isn't the hybrid's own, since the model takes its mass and permittivity from the study in r²SCAN.", "The remaining notes are on the crystal's structure and ground state.", "r²SCAN puts Cu's and Ag's filled d levels too high, so such a compound's gap is typically 0.6 to 1.1 eV too narrow, and can close."], "caution": "Some of these results are doubtful; see the notes after them.", "values": {"host_band_gap_eV": 0.85, "stable_charges": [0, -1], "transition_levels": [{"charges": "0/-1", "above_valence_band_eV": 0.05, "below_conduction_band_eV": 0.8, "kind": "shallow acceptor"}]}, "structure": {"cell": {"a": 5.773, "c": 11.081}, "sites": [["Cu", "4d", 0, 0.5, 0.25], ["Cd", "2a", 0, 0, 0], ["Ge", "2b", 0, 0, 0.5], ["Se", "8i", 0.2307, 0.2307, 0.3648]], "relaxed_in": "r²SCAN", "starting_structure": "a calculated one from the Materials Project"}, "ground_state": {"method": "r²SCAN", "program": "our DFT code", "energy_above_hull_meV_per_atom": 3, "magnetic_order": "none"}, "notes_on_the_results": {"notes": ["VASP then ran HSE06 on two of the defect's structures and on the perfect cell, with the atoms held. Those are the states that were stable in r²SCAN or might become so, and the hybrid hasn't tested any other charge. The valence-band top is the perfect cell's highest level, moved by r²SCAN's step from its k-point to the true top, and the gap of 0.8 eV is HSE06's by our DFT code.", "As the Fermi level rises through the gap, the defect's charge goes from 0 to −1. (0/−1) is shallow: no deeper state of its hole was found, and a hydrogen-like model with a calculated band mass of 0.65 free-electron masses binds it by roughly 0.05 eV. No positive state was found to be stable in the gap.", "Counting from the valence-band top, the study from r²SCAN's energies, in the same gap, has (0/−1) shallow, about 0.05 eV from the valence-band top by a hydrogen-like model.", "At a charge of −1, it has 4 Se at 2.58 Å, where Cd had 4 Se at 2.66 Å.", "In HSE06 some of the charge is in a band at a charge of 0, so that state is left out.", "These further numbers aren't settled. A state at a charge of 0 isn't counted, since some of the charge is in a band. If it is counted, then by HSE06's own states, at 0 and −1, (0/−1) lies 0.18 eV above the valence-band top. The energy of so spread a hole depends on the cell. At its one k-point, the perfect crystal's highest filled level lies 0.10 eV below the valence-band top, and the hole gains up to 0.12 eV by exchange with itself.", "The remaining notes are on the crystal's structure and ground state.", "An estimate puts this formula's other structure higher. It rests on a stored DFT result in our DFT code's r²SCAN+rVV10, shifted by a fit to the scale of our DFT code's r²SCAN. Only the shift depends on a structure that a learned potential relaxed."]}, "run_times": {"this_property": ["Our DFT code, r²SCAN single point (8 atoms, 75 k-points): 8 s on 4 vCPUs (AMD EPYC).", "Our DFT code, HSE06 single point with band energies, 2 runs (8 atoms, 75 k-points): 41 s (bands at 1 k-point) and 57 s (bands at 3 k-points) on 16 vCPUs (AMD EPYC).", "Our DFT code, HSE06 single point (8 atoms, 75 k-points): 34 s on 16 vCPUs (AMD EPYC).", "Our DFT code, r²SCAN single point with band energies (8 atoms, 5×5×5 k-mesh, bands at 4 k-points): 15 s on 4 vCPUs (AMD EPYC).", "Our DFT code, r²SCAN DFPT permittivity and Born charges with their ground state (8 atoms, 75 k-points): 18 min on 4 vCPUs (AMD EPYC).", "Our DFT code, r²SCAN DFPT Γ-point phonons with their ground state (8 atoms, 75 k-points): 13 min on 16 vCPUs (AMD EPYC).", "pydefect, finite-size charge corrections, 8 runs: 2 to 3 s each on 4 vCPUs, summing to 19 s.", "Its runs, timed or not, include those on the perfect crystal, and the semilocal search for the defect's structures."]}}